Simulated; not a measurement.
{"formula": "BaSnO3", "space_group": "Pm-3m", "property": "the gap and the moments in a hybrid functional", "method": {"name": "a hybrid functional, starting from the crystal as relaxed in r²SCAN", "program": "dft", "settings": {"hybrid": "r2SCANh"}, "run_in": "r²SCANh", "as_run": ["The DFT code calculated the crystal as relaxed in r²SCAN, with no atom moved, in r²SCANh, which has 10% exact exchange at every range, with the rest of exchange and correlation from r²SCAN."], "in_general": "Bands and any moments are made self-consistent in the hybrid from the ground state's magnetic order, with atoms held and without spin–orbit coupling. The less a crystal screens, the more exact exchange it needs. In our tests against 125 nonmagnetic solids' measured gaps, HSE06 was mostly nearer where PBE0 gave under 5 eV, which averaged 0.5 too wide. PBE0 was nearer above. Beyond 6.5 eV both fell short. The DFT code gives the levels and the moments, and our own scripts find the band edges among them."}, "notes": ["The DFT code calculated the crystal as relaxed in r²SCAN, with no atom moved, in r²SCANh, which has 10% exact exchange at every range, with the rest of exchange and correlation from r²SCAN."], "structure": {"cell": {"a": 4.131}, "sites": [["Ba", "1a", 0, 0, 0], ["Sn", "1b", 0.5, 0.5, 0.5], ["O", "3c", 0, 0.5, 0.5]], "relaxed_in": "r²SCAN", "starting_structure": "a measured one from the Crystallography Open Database"}, "values": {"band_gap_by_r²SCANh_in_eV": 2.41}, "notes_on_the_results": {"notes": ["Band gap (r²SCANh): 2.41 eV, indirect, from R to Γ. The least direct gap is 2.87 eV, at Γ. r²SCAN's own gap is 1.56 eV, and its least direct gap is 2.04 eV."]}, "run_times": {"this_calculation": ["r²SCANh single point (5 atoms, 128 k-points): 6 s on 16 vCPUs (Intel Xeon)."]}}